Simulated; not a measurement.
{"formula": "K2Co(SeO4)2·6H2O", "space_group": "P2_1/c", "property": "effective masses", "method": {"name": "r²SCAN+U without spin–orbit coupling or phonons, as the bare bands' conductivity masses, averaged over each edge's carriers at 300 K", "program": "The DFT code and BoltzTraP2 26.3.1"}, "notes": ["A carrier's mass is the harmonic mean over directions.", "The distance to the next band is the least at one k-point, among the states within 0.1 eV of the edge.", "A density-of-states mass is that of one band with both spins which would hold as many carriers.", "The moments are held in their order, which a real crystal may have lost at 300 K. Another order, even of nearly the same energy, can halve or double a heavy mass.", "Values are capped at 50 mₑ. A heavier mass is only rough, and the interpolation's noise can make it far too light.", "These masses can depend strongly on the U, and with the same U two codes differed by a quarter in one of our tests. Real carriers in such a crystal may hop as small polarons, which are left out.", "Coordinates of k are in the reciprocal axes of the conventional cell.", "The remaining notes are on the crystal's structure and ground state.", "In our tests on oxides, the gap in r²SCAN with a U missed measured ones by 0.5 eV on average, and was about as often too wide as too narrow.", "r²SCAN+U can choose the wrong magnetic order, or give one to a crystal that really has none."], "caution": "Some of these results are doubtful; see the notes after them.", "structure": {"cell": {"a": 6.29, "b": 12.26, "c": 9.173, "beta": 103.74}, "sites": [["K", "4e", 0.3378, 0.1636, 0.6373], ["Co", "2a", 0, 0, 0], ["H", "4e", 0.0047, 0.1891, 0.8578], ["H", "4e", 0.0742, 0.5995, 0.7648], ["H", "4e", 0.0996, 0.1195, 0.2542], ["H", "4e", 0.3186, 0.0813, 0.2148], ["H", "4e", 0.3342, 0.5571, 0.3952], ["H", "4e", 0.3383, 0.6387, 0.529], ["Se", "4e", 0.2785, 0.6336, 0.0856], ["O", "4e", 0.0355, 0.1144, 0.8297], ["O", "4e", 0.0346, 0.6736, 0.1034], ["O", "4e", 0.1699, 0.1082, 0.171], ["O", "4e", 0.2582, 0.5696, 0.9258], ["O", "4e", 0.2933, 0.565, 0.4917], ["O", "4e", 0.3916, 0.5508, 0.2241], ["O", "4e", 0.4419, 0.7399, 0.0932]], "relaxed_in": "r²SCAN+U (U = 2.3 eV on Co)", "starting_structure": "a calculated one from the Materials Project"}, "values": {"electron_mass_mₑ": 0.63, "electron_masses_by_direction_mₑ": {"along a": 0.61, "normal to the ab plane": 0.64, "along b": 0.66}, "electron_density_of_states_mass_mₑ": 0.5, "effective_density_of_conduction_states_at_300_K_per_cm3": 8.9e+18, "conduction_bottom_at": "Γ", "distance_to_the_next_conduction_band_of_its_spin_eV": 0.16, "distance_to_the_conduction_bottom_of_the_other_spin_eV": 0.02, "hole_mass_mₑ": "over 50", "hole_masses_by_direction_mₑ": {"at 21° from a": "over 50", "at 3° from [101]": "over 50", "along b": "over 50"}, "hole_density_of_states_mass_mₑ": 20, "effective_density_of_valence_states_at_300_K_per_cm3": 2.3e+21, "valence_top_at": "zone-boundary point k = (0.5, 0.5, −0.5)", "distance_to_the_next_valence_band_of_its_spin_eV": 0.0, "distance_to_the_valence_top_of_the_other_spin_eV": 0.28}, "ground_state": {"method": "r²SCAN+U", "program": "dft", "energy_above_hull_meV_per_atom": 0, "magnetic_order": "ferromagnetic", "kind_of_order_is_decided_in_this_method": false}, "notes_on_the_results": {"notes": ["Holes, whose edge lies at the zone-boundary point k = (0.5, 0.5, −0.5): 200 mₑ at 21° from a, 350 at 3° from [101] and 1100 along b, with a harmonic mean of 340. Their density-of-states mass, that of one band with both spins which would hold as many carriers as all their valleys do, is 20.5 mₑ. Two bands of one spin meet at the edge, to within 5 meV. The other spin's edge lies about 0.28 eV lower.", "HSE06 puts the valence top at Γ, so the holes' masses may differ from these.", "The remaining notes are on the crystal's structure and ground state.", "The magnetic order is undecided, since the lowest states are too close to rank with confidence."], "on_the_method": {"known_error": "We have no test on magnets or on bands as narrow as its holes', whose masses depend strongly on the functional and the U, and whose real carriers often hop as small polarons."}}, "run_times": {"this_property": ["r²SCAN+U single point with band energies, 7 runs (62 atoms, 63 k-points, spin-polarised): from 35 s (bands at 1 k-point) to 4.1 min (bands at 320 k-points) on 16 vCPUs (AMD EPYC), summing to 16 min.", "BoltzTraP2, band interpolation and Boltzmann transport (62 atoms, 12 bands, 414 irreducible k-points): 19 s on 4 vCPUs (AMD EPYC).", "Together these used 4.4 vCPU-hours."]}}